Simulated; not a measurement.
{"material": "amorphous La₇₀Ta₃₀ oxide", "nominal_atomic_percent": {"La": 25.0, "O": 64.29, "Ta": 10.71}, "how_its_cells_were_made": "The learned potential PET-MAD-S 1.6 cooled 6 melts of about 101 atoms (starting temperature 4300 to 4500 K) at 95 to 99 K/ps, with its pressure corrected to DFT's, to 45% of their starting temperature, and then to 300 K in a few ps. VASP, in r²SCAN+rVV10 without spin, then relaxed each glass's atoms and volume at 0 K. Springs kept the hot anions from pairing. So fast a quench leaves more disorder than a real glass has, and the composition may really crystallise or unmix.", "cell": "Number 4 of 6. One cell's values scatter about the glass's.", "atoms_in_the_cell": {"La": 26, "O": 64, "Ta": 10}, "structure": {"method": "A learned potential's quench, last relaxed in r²SCAN+rVV10 by our DFT code.", "cubic_cell_side_angstrom": 11.531, "positions_angstrom": {"La": [[10.79, 8.78, 8.33], [10.22, 3.03, 10.53], [0.18, 2.2, 5.09], [8.35, 3.28, 4.21], [1.08, 5.96, 10.23], [2.76, 10.79, 2.26], [10.36, 8.54, 0.89], [2.96, 2.83, 8.15], [2.46, 5.16, 5.33], [6.04, 1.61, 1.45], [11.42, 5.14, 2.37], [0.74, 8.09, 4.73], [6.07, 4.99, 6.52], [8.73, 6.39, 9.38], [6.74, 10.61, 3.96], [2.49, 2.71, 0.08], [9.86, 0.52, 2.37], [4.78, 5.77, 9.98], [5.95, 8.72, 0.99], [8.14, 10.83, 10.32], [4.23, 2.21, 4.52], [7.25, 1.14, 7.01], [4.63, 5.02, 2.13], [4.29, 11.01, 9.75], [8.69, 7.42, 4.72], [6.56, 8.89, 7.83]], "O": [[6.29, 11.16, 8.41], [6.64, 8.24, 3.49], [4.39, 7.43, 2.56], [8.56, 8.86, 8.93], [2.03, 3.19, 4.21], [0.01, 5.79, 5.18], [10.58, 10.2, 10.33], [6.26, 0.94, 10.78], [10.66, 7.4, 10.28], [5.94, 9.35, 10.37], [3.38, 6.09, 0.46], [0.84, 7.13, 0.8], [6.85, 4.07, 2.35], [6.51, 2.8, 5.47], [10.7, 4.83, 8.94], [3.9, 6.0, 7.5], [3.17, 7.55, 5.46], [9.09, 10.18, 3.76], [5.2, 10.97, 2.09], [8.03, 2.68, 0.37], [2.05, 0.38, 0.39], [3.25, 0.27, 7.54], [2.08, 6.05, 2.96], [5.66, 3.71, 11.36], [8.22, 9.71, 0.81], [1.77, 9.98, 6.4], [6.19, 7.47, 5.9], [7.88, 4.37, 10.16], [2.84, 4.37, 9.87], [3.71, 1.65, 10.02], [10.87, 11.04, 7.29], [9.3, 5.29, 0.93], [10.42, 7.3, 3.05], [11.29, 11.47, 4.39], [1.07, 1.62, 7.2], [10.39, 8.91, 5.82], [7.96, 10.33, 6.16], [10.01, 3.67, 6.23], [4.82, 5.62, 4.44], [10.18, 0.9, 0.08], [0.5, 4.18, 0.26], [1.14, 7.31, 7.44], [1.39, 10.7, 9.38], [3.36, 9.02, 0.73], [5.89, 3.15, 8.45], [7.92, 5.37, 5.02], [9.7, 6.61, 7.22], [2.84, 0.22, 4.63], [4.51, 9.53, 4.61], [0.59, 1.69, 10.15], [4.05, 2.7, 2.13], [5.3, 0.24, 5.71], [10.49, 2.84, 3.1], [3.05, 7.53, 9.46], [1.82, 8.81, 2.88], [7.62, 1.08, 3.0], [6.53, 6.49, 8.56], [8.31, 1.79, 9.2], [4.11, 9.26, 7.44], [3.99, 3.58, 6.24], [0.05, 10.57, 1.27], [1.16, 4.36, 7.15], [9.18, 1.1, 5.5], [6.49, 6.21, 0.44]], "Ta": [[6.78, 2.65, 10.02], [1.22, 11.36, 7.63], [2.53, 7.5, 1.59], [4.97, 7.59, 4.45], [0.28, 11.5, 11.05], [3.73, 10.71, 5.93], [9.81, 10.78, 5.46], [7.59, 4.62, 0.68], [3.01, 7.64, 7.6], [10.92, 5.09, 6.94]]}}, "density": {"method": "The volume that VASP's r²SCAN+rVV10 gave after the learned potential's quench.", "known_error": "It was 4% from the measured density (root mean square) in 45 oxide glasses and dense films.", "g_per_cm3": 6.98}, "thermal_conductivity": {"method": "Calculated by the harmonic theory of Allen and Feldman, in r²SCAN+rVV10 without spin, by our plane-wave PAW DFT code. That relaxed the cell's atoms again at its volume, to 0.003 eV/Å, and found its force constants by perturbation theory, at 500 eV and Γ. They were interpolated to 4×4×4 wavevectors, with the long-ranged forces of the Born charges. A mode's diffusivity sums its couplings to the others by the heat flux, and we gave that sum's delta function a Gaussian's standard deviation of 0.91 meV, which is four spacings of the lower half of the modes. The modes have Bose–Einstein statistics, and the structure is frozen at every temperature. Anharmonicity, the long free paths of sound waves, any electrons' heat and a film's interfaces are left out.", "known_error": "It usually reads low, and it failed its check on films. For about 55 bulk oxide glasses at room temperature, it gave a median 0.8 of the measured value, and 0.65 to 1.1 for eight in ten. About a quarter of those were measured as diffusivities, which we multiplied by our own heat capacities. For 19 oxide and nitride films the median was 0.8 too, but that range was 0.5 to 1.6, and it predicted the changes between one laboratory's films no better than assuming none. In–Zn and In–Ga–Zn oxides read 0.45 to 0.75, and no oxide of Hf or Zr could be checked. Other temperatures are nearly unchecked, and the cold values can be much lower still, as Si₃N₄'s was at 100 K.", "at_300_k_w_per_m_k": 0.704, "along_x_y_and_z_at_300_k_w_per_m_k": [0.707, 0.722, 0.683], "by_temperature_w_per_m_k": {"100 K": 0.382, "150 K": 0.51, "200 K": 0.6, "250 K": 0.662, "300 K": 0.704, "400 K": 0.755, "500 K": 0.783, "600 K": 0.799}}, "dielectric_response": {"method": "Perturbation theory in r²SCAN+rVV10 by our DFT code, on a shifted 2×2×2 mesh, with the ions' part from the harmonic modes at Γ. One soft mode can dominate that part in a cell.", "known_error": "These weren't themselves checked against measurements. In 356 oxide cells both constants were a median 2% above those of a method in VASP, whose static constant erred by about 25% against measured oxides. That one was 1.6 to 1.8 times too high for five of nine films with much La or Zr, and only 0.4 to 0.6 of the four highest measured constants, those of Nb₂O₅, SrTa₂O₆, LaLuO₃ and a bismuth borate.", "electronic_dielectric_constant": 4.29, "static_dielectric_constant": 22.5, "mean_born_charges_e": {"La": 4.18, "O": -2.56, "Ta": 5.5}}, "run_times": ["r²SCAN+rVV10 relaxation, perturbation theory with a field and Allen–Feldman sums in our DFT code (100 atoms): 694 s on 16 vCPUs (AMD EPYC)."]}